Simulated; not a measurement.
{"formula": "RbBa(CO3)F", "space_group": "P-6m2", "property": "refractive index and optical absorption", "method": {"name": "r²SCAN by independent particles, moved to HSE06's gap, without excitons, local fields, phonons or spin–orbit coupling", "program": "dft", "known_error": "In our tests on 54 crystals with direct gaps over 1.2 eV, it missed the refractive index measured below the gap by 3% on average, while Abbe numbers were about a quarter too high, and absorption near the edge was often only half the measured."}, "notes": ["The remaining notes are on the crystal's structure and ground state.", "The gap in r²SCAN is typically 20 to 30% too narrow, by our tests."], "values": {"refractive_index_at_long_wavelengths": 1.53, "electronic_permittivity": 2.34, "refractive_index_at_589_nm": 1.54, "refractive_index_at_589_nm_by_polarisation": {"across c": 1.57, "along c": 1.48}, "birefringence_at_long_wavelengths": 0.089, "birefringence_at_589_nm": 0.094, "abbe_number": 68, "onset_of_direct_absorption_at_1_per_μm_eV": 6.86, "onset_above_band_gap_eV": 1.15, "onset_of_direct_absorption_at_10_per_μm_eV": 8.38, "direct_absorption_at_589_nm_per_μm": 0, "efficiency_of_an_ideal_solar_cell_0.5_μm_thick_by_direct_absorption_percent": 0.0}, "structure": {"cell": {"a": 5.526, "c": 5.052}, "sites": [["Rb", "1a", 0, 0, 0], ["Ba", "1d", "1/3", "2/3", 0.5], ["C", "1f", "2/3", "1/3", 0.5], ["O", "3k", 0.8017, 0.1983, 0.5], ["F", "1c", "1/3", "2/3", 0]], "relaxed_in": "r²SCAN", "starting_structure": "a calculated one from the Alexandria database"}, "ground_state": {"method": "r²SCAN", "program": "dft", "energy_above_hull_meV_per_atom": 22, "magnetic_order": "none"}, "notes_on_the_results": {"notes": ["Every transition is moved up by 1.15 eV, which makes the least direct gap 5.72 eV, as in HSE06. That is also its band gap.", "The transition across r²SCAN's least direct gap, at Γ, is forbidden or nearly so: its Kane energy 2|p|²/m is under 0.01 eV. The first transition at that point whose mean Kane energy is 1 eV or more lies 2.54 eV higher.", "Direct absorption that is under 1 per μm, but can still matter in a thick piece, begins at the least direct gap of 5.72 eV.", "Some polarisation reaches 1 per μm at 6.78 eV, and at 7.49 eV all of them do, a spread of 0.71 eV. By axis, it is first reached at 6.78 eV across c and 7.49 eV along c.", "Up to 13 eV, the mean ε₂, smoothed by 0.1 eV, has peaks of 4.7 at 8.8 eV, 1.8 at 10.4 eV and 1.5 at 12.8 eV.", "The onsets share the error of HSE06's gap. In our tests on crystals other than halides to which it gave 4 to 6 eV, HSE06 missed 14 measured band gaps by 0.4 eV on average, nearly always too narrow, and 28 edges of absorption by as much, either way."]}, "run_times": {"this_property": ["HSE06 single point with band energies (7 atoms, 4×4×4 k-mesh, bands at 2 k-points): 9 s on 16 vCPUs (Intel Xeon).", "r²SCAN single point with independent-particle optics (7 atoms, 150 k-points, 56 bands, k·p interpolation between the k-points): 23 s on 4 vCPUs (Intel Xeon).", "r²SCAN single point with independent-particle optics (7 atoms, 150 k-points, 1 k-point for the optics, 22 empty bands): 11 s on 4 vCPUs (Intel Xeon).", "Together these used 4.7 vCPU-minutes."]}}